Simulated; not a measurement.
{"title": "On bare rutile SnO₂(110), one Sn atom takes 1 CH₃COO", "sort": "removal by an acid", "process": "A model of a step in thermal atomic layer etching. Materials and reagents are varied systematically, so this pair needn't be a known or workable etch.", "surface": "bare rutile SnO₂(110). The reacting atom is one of the top Sn atoms, chosen for its low coordination. It starts with 5 O as neighbours.", "notation": "Each energy is that of its equation's right side less the left, so it's negative where energy is released. What isn't in square brackets is a gas.", "series": [{"series": "On oxides, a metal atom takes 1 CH₃COO", "what_changes": "the surface", "here": "bare rutile SnO₂(110)"}, {"series": "On the (110) face of a rutile dioxide, a metal atom takes 1 CH₃COO", "what_changes": "the compound", "here": "SnO₂"}, {"series": "On bare rutile SnO₂(110), one Sn atom takes 1 of an anionic ligand", "what_changes": "the ligand", "here": "CH₃COO"}, {"series": "On bare rutile SnO₂(110), one Sn atom takes one CH₃COO after another", "what_changes": "their number", "here": 1}], "method": {"slab": "The slab was cut from the bulk crystal, with 4 trilayers, of which the lowest 2 are held. Its back is bare and relaxed. For this record DFT relaxed all but the 72 held atoms of the slab's 144 (Sn₄₈O₉₆), in a periodic cell of 11.71 by 11.71 Å at 70° (1.29 nm²) that is 32.5 Å high.", "dft": "Plane-wave PAW DFT in our DFT code, with a cutoff of 570 eV (around which the plane waves fade out), the Γ point alone, Gaussian smearing of 0.02 eV and a dipole correction. Each gas is one molecule in a box, at the same cutoff. Structures were converged on r²SCAN+rVV10's own forces, to 0.03 eV/Å unless a doubt says otherwise, by our optimiser, in which a learned potential only chooses the next point. Each energy is then a single point with a search for lower electronic states, magnetic ones included. The values in HSE06-D3(BJ), rev-vdW-DF2, RPBE and ωB97M-V are such single points on r²SCAN+rVV10's structures, and not those methods' own minima or saddles. RPBE has no dispersion term, so can put a state that dispersion binds, as it does a large adsorbed molecule, far too high.", "search": "Each changed surface was searched with the potential PET-MAD-S 1.6, learned from r²SCAN without spin, with D3(BJ) added, in 432 relaxations from random starts, short hot dynamics, ligands placed anew, hops of anions and hops of protons. Only forms in which every ligand is whole and bonded to the reacting atom, and no other metal atom has moved by over 1.6 Å, were counted. Those counts include a deeper search, from new starts and with more moves of anions, for the surface with 1 CH₃COO on its Sn atom and 1 H on its O atoms. Molecules' shapes and spins were searched with the learned potential OrbMol-v2. DFT relaxed the lowest one or few of each, and its own lowest is given. A lower form may exist."}, "known_errors": ["This sort missed our check against whether acetylacetone etches oxide powders continuously, a little or not at all, which tests only an order. Over 9 cases, the energy of an atom's whole removal from one flat face in r²SCAN+rVV10 put 7 of 20 like pairs (35%) in the measured order, where the mark was 75% and chance gives 50%. So these energies alone don't tell which oxides an acid etches. No other acid was tested. Split afterwards, 4 of 6 pairs of one valence were right, but only 3 of the other 14. The likely reason is that these energies lack the entropy of the gas that is used up, and so favour a metal that takes more ligands.", "A search with twice the effort and another seed led DFT to a form of one of the changed surfaces over 0.1 eV lower in 11 of 46 repeated cases (by up to 1.33 eV). Those repeats were made without any deeper search. On halides, slabs with 1.5 to 2.1 times the atoms changed 12 cases' energies by 0.076 eV on average (2.1% of their mean size), and by at most 0.22. VASP, on the same structures and where it found the same total moments, changed 26 cases' energies by 0.035 eV on average (1.3% of their mean size), and by at most 0.18. A finer k-mesh changed 24 cases' energies by 0.007 eV on average (0.2% of their mean size), and by at most 0.08.", "With two or more ligands on the atom, one search alone can miss a far lower form. ", "Molecules and crystals passed our check of the changes between like cases, against measured or tabulated enthalpies, which include the vibrations that these energies lack. r²SCAN+rVV10's mean errors, with their shares of the enthalpies' mean size, were 0.17 eV (5%) for 19 sublimations of halides, 0.10 eV (9%) for 13 gaseous dimers and adducts, 0.31 eV (33%) for 9 gas reactions that each exchange two to four F for Cl (half of it from InF₃ alone) and 0.33 eV (35%) for 4 reactions that form gaseous acetylacetonates. In the first two groups its values mostly lie above the enthalpies. On r²SCAN+rVV10's structures the four shares were 4, 8, 50 and 52% in HSE06-D3(BJ); 11, 10, 39 and 46% in rev-vdW-DF2; 43, 42, 41 and 53% in RPBE; 4, 5, 35 and 24% in ωB97M-V.", "Energies are electronic ones, extrapolated to no smearing, with no zero-point, thermal or entropy terms and no spin–orbit coupling. They hold for this slab and coverage, and the slab's size wasn't varied for this case.", "These are differences between minima. No barrier was calculated, nor any decomposition of the ligands, and each gas is the one written molecule, though some would condense or form larger ones."], "doubts": ["Binding on this face changes with the number of layers. On the bare slab, split water is bound about 0.1 eV (6%) more weakly than with five or six."], "values": [{"quantity": "energy to take up the last ligand from its acid", "definition": "[the starting surface] + CH₃COOH → [the surface with 1 CH₃COO on its Sn atom and 1 H on its O atoms]", "eV": {"r²SCAN+rVV10": -3.18, "HSE06-D3(BJ)": -3.07, "rev-vdW-DF2": -2.65, "RPBE": -1.68, "ωB97M-V": -3.3}, "agreement": "The 4 methods with dispersion agree on the sign, and span 0.65 eV, or 20% of r²SCAN+rVV10's value. RPBE, without dispersion, has the same sign as r²SCAN+rVV10."}], "states": {"about": "All of these are r²SCAN+rVV10's, unless a key names another method. An atom's number is its place in the cell, and a bonded neighbour is any atom within about 1.3 times the sum of the covalent radii. A slab's gap and edges are those of the whole thin slab at its k-points, surface states and underside included, so they aren't the material's own. The dipole is the whole cell's, and is positive where its positive end is on top. Numbers differ from state to state. Positions are those of the reacting atom, its ligands and their bonded neighbours, or of the atoms around a vacancy, with the vacuum along +z.", "each": [{"state": "the starting surface", "formula": "Sn₄₈O₉₆", "bonded_neighbours_Å": {"Sn116": "O104 1.98, O127 2.05, O128 2.05, O134 2.05, O133 2.05"}, "bonds_that_tie_it_to_the_surface_Å": {"Sn116": [1.98, 2.05, 2.05, 2.05, 2.05]}, "bader_charges_e": {"Sn116": 2.53}, "gap_eV": {"r²SCAN+rVV10": 1.44, "HSE06-D3(BJ)": 2.43}, "band_edges_from_the_vacuum_eV": {"r²SCAN+rVV10": {"highest_filled": -7.84, "lowest_empty": -6.4}, "HSE06-D3(BJ)": {"highest_filled": -8.65, "lowest_empty": -6.22}}, "dipole_e_Å": -0.02, "positions_Å": "O104 12.41 4.58 15.33; Sn116 12.40 4.58 17.31; O127 10.38 4.69 17.60; O128 13.00 6.52 17.60; O133 11.81 2.64 17.60; O134 14.43 4.48 17.60"}, {"state": "the surface with 1 CH₃COO on its Sn atom and 1 H on its O atoms", "formula": "Sn₄₈C₂H₄O₉₈", "other_starts_relaxed_by_dft_lie_higher_by_eV": [0.0, 0.06], "bonded_neighbours_Å": {"Sn116": "O127 2.05, O104 2.05, O133 2.07, O134 2.07, O128 2.08, O148 2.12", "H152": "O139 0.96"}, "bonds_that_tie_it_to_the_surface_Å": {"Sn116": [2.05, 2.05, 2.07, 2.07, 2.08]}, "ligands'_bonds_to_metal_atoms_Å": ["CH₃COO: O145–Sn115 2.13, O148–Sn116 2.12"], "rise_from_its_starting_place_Å": 0.12, "bader_charges_e": {"Sn116": 2.62, "O145": -1.26, "O148": -1.25, "sum over the ligands": -0.64}, "gap_eV": {"r²SCAN+rVV10": 1.5, "HSE06-D3(BJ)": 2.49}, "band_edges_from_the_vacuum_eV": {"r²SCAN+rVV10": {"highest_filled": -6.95, "lowest_empty": -5.46}, "HSE06-D3(BJ)": {"highest_filled": -7.76, "lowest_empty": -5.27}}, "dipole_e_Å": 0.63, "positions_Å": "O104 12.44 4.59 15.37; Sn115 9.79 2.78 17.42; Sn116 12.39 4.57 17.43; O127 10.35 4.73 17.29; O128 13.01 6.55 17.57; O133 11.84 2.58 17.32; O134 14.45 4.49 17.59; O139 11.71 0.00 18.88; O145 10.18 2.99 19.50; C146 11.01 3.78 20.05; C147 10.80 4.06 21.50; O148 11.98 4.38 19.50; H149 11.74 4.29 21.99; H150 10.27 3.25 21.99; H151 10.16 4.95 21.55; H152 11.37 0.50 19.63"}, {"state": "CH₃COOH", "formula": "C₂H₄O₂", "bonded_neighbours_Å": {"H1": "O2 0.97"}, "bader_charges_e": {"H1": 0.59, "O5": -1.23}}]}, "run_times": ["r²SCAN+rVV10 relaxation in our DFT code, with the learned potential PET-MAD choosing the steps, 4 runs (144 to 152 atoms): 77 to 287 s each on 16 vCPUs (AMD EPYC, Intel Xeon).", "r²SCAN+rVV10 single point in our DFT code, with a search for lower electronic states, 4 runs (144 to 152 atoms): 75 to 149 s each on 16 vCPUs (AMD EPYC, Intel Xeon).", "search for low forms with the learned potential PET-MAD and D3(BJ), 4 runs (147 to 152 atoms): 1,868 to 3,445 s each on 16 vCPUs (AMD EPYC, Intel Xeon).", "search for low forms with the learned potential PET-MAD and D3(BJ) (144 atoms): 1,638 s on 32 vCPUs (Intel Xeon).", "rev-vdW-DF2 single point in our DFT code, with a search for lower electronic states, 2 runs (144 to 152 atoms): 55 to 81 s each on 16 vCPUs (AMD EPYC).", "RPBE single point in our DFT code, with a search for lower electronic states, 2 runs (144 to 152 atoms): 53 to 88 s each on 16 vCPUs (AMD EPYC, Intel Xeon).", "HSE06-D3(BJ) single point in our DFT code, with a search for lower electronic states (144 atoms): 14 s on one H200.", "ωB97M-V single point in our DFT code, with a search for lower electronic states (144 atoms): 31 s on one H200.", "HSE06-D3(BJ) single point in our DFT code, with a search for lower electronic states (152 atoms): 468 s on 16 vCPUs (AMD EPYC).", "ωB97M-V single point in our DFT code, with a search for lower electronic states (152 atoms): 3,214 s on 16 vCPUs (Intel Xeon).", "search for a molecule's low forms with the learned potential OrbMol-v2 (8 atoms): 14 s on 8 vCPUs (Intel Xeon).", "r²SCAN+rVV10 relaxation of a molecule in our DFT code, with the learned potential OrbMol-v2 choosing the steps (8 atoms): 18 s on 16 vCPUs (AMD EPYC).", "r²SCAN+rVV10 single point of a molecule in our DFT code, with a search for lower electronic states (8 atoms): 40 s on 8 vCPUs (AMD EPYC).", "rev-vdW-DF2 single point of a molecule in our DFT code, with a search for lower electronic states (8 atoms): 25 s on 8 vCPUs (AMD EPYC).", "RPBE single point of a molecule in our DFT code, with a search for lower electronic states (8 atoms): 12 s on 8 vCPUs (AMD EPYC).", "HSE06-D3(BJ) single point of a molecule in our DFT code, with a search for lower electronic states (8 atoms): 28 s on 8 vCPUs (AMD EPYC).", "ωB97M-V single point of a molecule in our DFT code, with a search for lower electronic states (8 atoms): 117 s on 8 vCPUs (AMD EPYC)."]}